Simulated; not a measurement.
{"formula": "KSb", "space_group": "P2_1/c", "property": "dielectric response", "method": {"name": "r²SCAN perturbation theory for the field, and r²SCAN+rVV10 finite displacements for the vibrations, at 0 K", "program": "dft", "known_error": "In our tests against measurements, in r²SCAN, electronic permittivities of main-group and closed-shell compounds were typically 4% too high (65 crystals), and static ones under 20 were 4% off (85, mostly measured at room temperature)."}, "notes": ["In our tests on crystals that have gaps under 1.5 eV and no Pb or Bi, the electronic permittivity was up to 40% off.", "The indices and the reflectance, at normal incidence, hold well below the gap and above the vibrations, and the polarisability is by Clausius and Mossotti's relation. A single permittivity is a mean over directions, and the single index and the reflectance follow from the mean electronic permittivity. The principal indices are listed lowest first, and the birefringence is their spread.", "Tensors have x along a and y in the plane of a and b, and a Born tensor is that of the atom at its site's listed position, with a row for each direction of the field. An element's sites are numbered in the structure's order.", "The listed frequencies are harmonic, at Γ and transverse, with each degenerate set given once. Stability away from Γ wasn't calculated.", "The values leave out spin–orbit coupling.", "The remaining notes are on the crystal's structure and ground state.", "Without spin–orbit coupling, a narrow gap in r²SCAN+rVV10 of a compound of Sb, Te, Hg or Tl can be too wide as well as too narrow."], "caution": "Some of these results are doubtful; see the notes after them.", "values": {"static_permittivity": 10.1, "electronic_permittivity": 7.24, "ionic_permittivity": 2.9, "refractive_index": 2.69, "principal_refractive_indices": [2.404, 2.519, 3.096], "birefringence": 0.692, "reflectance_below_the_gap": 0.21, "electronic_polarisability_Å3_per_formula_unit": 12.1, "static_permittivity_tensor": [[9.55, 0, 0.21], [0, 12.4, 0], [0.21, 0, 8.4]], "electronic_permittivity_tensor": [[6.25, 0, 0.21], [0, 9.59, 0], [0.21, 0, 5.87]], "born_charges_e": [{"site": "K1", "mean": 1.06, "tensor": [[1.23, 0.05, -0.01], [-0.02, 1.06, -0.07], [-0.15, 0.14, 0.89]]}, {"site": "K2", "mean": 1.14, "tensor": [[0.97, 0.01, -0.05], [-0.14, 1.18, 0.07], [0.05, -0.11, 1.27]]}, {"site": "Sb1", "mean": -1.11, "tensor": [[-0.84, 0.49, -0.15], [0.24, -1.16, -0.03], [-0.17, -0.22, -1.32]]}, {"site": "Sb2", "mean": -1.09, "tensor": [[-1.35, 0.31, 0.21], [0.18, -1.08, 0.14], [0.27, 0.55, -0.84]]}], "infrared_active_frequencies_cm-1": [45, 62, 64, 70, 74, 82, 89, 97, 99, 102, 110, 114, 116, 120, 122, 123, 126, 145, 157, 157, 160], "permittivity_that_each_adds": [0.14, 0.18, 0.14, 0.29, 0.02, 0.36, 0.03, 0.03, 0.58, 0.03, 0.0, 0.02, 0.23, 0.42, 0.11, 0.1, 0.16, 0.0, 0.04, 0.0, 0.02], "other_optical_frequencies_cm-1": [28, 32, 42, 57, 65, 67, 68, 77, 91, 91, 92, 97, 104, 105, 111, 113, 119, 124, 128, 134, 148, 156, 158, 160], "highest_polar_longitudinal_frequency_cm-1": 162}, "structure": {"cell": {"a": 7.149, "b": 6.932, "c": 13.352, "beta": 115.02}, "sites": [["K", "4e", 0.2205, 0.0992, 0.3313], ["K", "4e", 0.2403, 0.6675, 0.5325], ["Sb", "4e", 0.3175, 0.1677, 0.6217], ["Sb", "4e", 0.3207, 0.5995, 0.2869]], "relaxed_in": "r²SCAN+rVV10", "starting_structure": "a measured one from the Crystallography Open Database"}, "ground_state": {"method": "r²SCAN+rVV10", "program": "dft", "energy_above_hull_meV_per_atom": 0, "magnetic_order": "none"}, "notes_on_the_results": {"notes": ["The least direct gap is only 0.96 eV in r²SCAN+rVV10, whose gaps are usually too narrow, so the electronic permittivity and the figures that grow with it may be too large. In our tests r²SCAN's ε∞ was 7% above measurement in GaAs, but 29% in Cu₂O, whose band edge has d states.", "Of the 2.90 that the ions add to the mean permittivity, 0.58 comes from the vibration at 99 cm⁻¹ (kinetic energy 78% K and 22% Sb), 0.42 from that at 120 cm⁻¹ (82% K and 18% Sb) and 0.36 from that at 82 cm⁻¹ (63% Sb and 37% K). The lowest vibration that adds 0.1 or more is at 45 cm⁻¹ (91% Sb), and adds 0.14. The polar vibrations' mean frequency, weighted by what each adds and taken over inverse squares, is 84 cm⁻¹.", "The lowest optical vibration's kinetic energy is 88% Sb and 12% K, and the highest one's 90% Sb and 10% K.", "The structure's symmetry forbids piezoelectricity.", "The remaining notes are on the crystal's structure and ground state.", "Learned potentials relaxed some other structures of this formula and put them higher, and DFT didn't calculate them, so one may still be lower."]}, "run_times": {"this_property": ["r²SCAN+rVV10 finite-difference Γ-point phonons with their ground state (16 atoms, 48 k-points): 4.5 min on 16 vCPUs (AMD EPYC).", "r²SCAN DFPT permittivity and Born charges with their ground state (16 atoms, 48 k-points, further k-points of its own for the field's response): 3.3 min on 16 vCPUs (Intel Xeon).", "Together these used 2.1 vCPU-hours."]}}